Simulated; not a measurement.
{"formula": "SrMg3Cu", "space_group": "P2_1/m", "property": "Bader charges", "method": {"name": "r²SCAN, with Bader's analysis of the density", "program": "our DFT code", "known_error": "In our tests on over 100 crystals, our DFT code's and VASP's mean charges of an element differed by 0.01 e in the median, and by about 0.3 e at most, in perchlorates, where our DFT code's match a calculation with all the electrons."}, "notes": ["Sites are numbered by element in the order of the structure's list, and are given only where an element's atoms differ by 0.05 e or more.", "A Bader charge is not an oxidation state: in a salt it's usually smaller, and in an alloy it also counts how the atoms share the space.", "Our own script averages the atoms' charges, and gives any maximum of the density on a bond between two like atoms of a non-metal or metalloid to those atoms.", "Electrons between the atoms, as in an electride, count as an atom's unless the density has a maximum there."], "structure": {"cell": {"a": 5.833, "b": 6.132, "c": 7.517, "beta": 113.15}, "sites": [["Sr", "2e", 0.2003, 0.25, 0.13], ["Mg", "2e", 0.6647, 0.25, 0.6207], ["Mg", "4f", 0.2276, 0.0057, 0.7014], ["Cu", "2e", 0.6109, 0.25, 0.9652]], "relaxed_in": "r²SCAN", "starting_structure": "a calculated one from the Alexandria database"}, "values": {"mean_charges_e": {"Sr": 1.22, "Mg": 0.48, "Cu": -2.65}, "charges_of_unlike_sites_e": {"Mg1": 0.17, "Mg2": 0.63}, "mean_basin_volumes_Å3": {"Sr": 21.7, "Mg": 20.1, "Cu": 41.6}}, "ground_state": {"method": "r²SCAN", "program": "our DFT code", "energy_above_hull_meV_per_atom": 83, "magnetic_order": "none"}, "run_times": {"this_property": ["Our DFT code, r²SCAN single point with Bader charges (10 atoms, 350 k-points): 19 s on 16 vCPUs (Intel Xeon)."]}}